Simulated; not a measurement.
{"formula": "Y2O3", "space_group": "Ia-3", "property": "a dopant's or impurity's charge states, levels and formation energy", "of": {"defect": "S on O's site"}, "series": ["Guests on O's site in Y2O3 (Ia-3)", "S on O's site in different crystals"], "results": {"r²SCAN": {"method": {"name": "r²SCAN supercell at one k-point, searched from several starting structures in PBEsol, corrected for its size, and set against HSE06's band edges, with the energies of the states that are stable or nearly so from a larger supercell of 160 atoms", "program": "VASP 6.6.1 for the supercells and the alignment of the band edges, and our DFT code for the host's permittivities, gap in HSE06 and competing phases, with our own scripts for the search, the relaxations and the size correction", "known_error": "As it's run here, against 16 measured levels of s and p elements on a site (12 in Si or Ge), this method was 0.09 eV off on average, or 7% of the gap (34% at worst), where guessing mid-gap is 31% off. That passed our mark. It gave no value for 2 more. The tests of the method as it's run here weren't blind: the calculation, and our rules for which values count, were refined after results on those cases had been seen, though nothing was fitted to them. Formation energies were checked only for 8 interstitial 3d metals in Si, and were 0.43 eV (16%) from measured ones on average, and mostly too low.", "formation_energies": "They are VASP's, all lowered by 0.15 eV, which is our DFT code's difference from it on single points at a charge of 0, each with its own elements. That is because VASP's PAW files here are lighter. At a charge of +6 the shifted energy still lies about 0.12 eV above our DFT code's."}, "values": {"host_band_gap_in_HSE06_eV": 5.65, "stable_charges": [6, 4, 2, 0], "further_charges_may_be_stable": true, "transition_levels": [{"charges": "+6/+4", "above_valence_band_eV": 0.87, "below_conduction_band_eV": 4.79}, {"charges": "+4/+2", "above_valence_band_eV": 0.93, "below_conduction_band_eV": 4.72}, {"charges": "+2/0", "above_valence_band_eV": 1.67, "below_conduction_band_eV": 3.98}], "formation_energy_with_fermi_level_at_valence_band_top_eV": {"+6": -4.8, "+5": -3.13, "+4": -3.06, "+3": -1.47, "+2": -1.2, "0": 2.14}, "formation_energy_with_fermi_level_in_mid_gap_eV": 2.14, "growth_for_these_energies": {"favours_the_defect": "most", "chemical_potentials_from_elements_at_0_K_eV": {"S": -4.68, "O": -6.46}, "in_equilibrium_with": ["solid Y₂O₂S from the Materials Project"]}}, "bader_charges": {"method": "Bader's partition of r²SCAN's density in our DFT code, on VASP's structures and spins, in units of e. They are usually much smaller than formal charges.", "by_the_cell's_charge": {"+6": {"guest": 2.54, "atom_that_it_replaces": -1.47, "nearest_neighbours": [{"element": "O", "count": 3, "mean_charge": -1.42, "in_the_perfect_crystal": -1.47}]}, "+4": {"guest": 0.95, "atom_that_it_replaces": -1.47, "nearest_neighbours": [{"element": "O", "count": 2, "mean_charge": -1.32, "in_the_perfect_crystal": -1.47}]}, "+2": {"guest": -0.33, "atom_that_it_replaces": -1.47, "nearest_neighbours": [{"element": "O", "count": 1, "mean_charge": -1.23, "in_the_perfect_crystal": -1.47}]}, "0": {"guest": -1.35, "atom_that_it_replaces": -1.47, "nearest_neighbours": [{"element": "Y", "count": 4, "mean_charge": 2.16, "in_the_perfect_crystal": 2.21}, {"element": "O", "count": 2, "mean_charge": -1.46, "in_the_perfect_crystal": -1.47}]}, "−1": {"guest": -1.37, "atom_that_it_replaces": -1.47, "nearest_neighbours": [{"element": "Y", "count": 4, "mean_charge": 2.06, "in_the_perfect_crystal": 2.21}, {"element": "O", "count": 2, "mean_charge": -1.47, "in_the_perfect_crystal": -1.47}]}}}, "second_code": {"method": "Our DFT code repeated the stable states in r²SCAN as single points on VASP's structures and spins, with its own PAW files and its own energies of the elements. It then searched each for a lower electronic state, with the spin free and the atoms held. The structures, the band edges, any change in a larger supercell and any hydrogen-like estimate are taken from the first calculation, so those aren't checked.", "levels_above_valence_band": {"(+6/+4)": {"VASP_eV": 0.87, "dft_eV": 0.91, "difference_as_percent_of_the_gap": 0.7}, "(+4/+2)": {"VASP_eV": 0.93, "dft_eV": 0.95, "difference_as_percent_of_the_gap": 0.3}, "(+2/0)": {"VASP_eV": 1.67, "dft_eV": 1.68, "difference_as_percent_of_the_gap": 0.1}}, "formation_energy_from_the_elements_in_mid_gap": {"VASP_eV": 4.07, "dft_eV": 3.92, "difference_as_percent": -3.6}, "search_by_charge": {"+6": "It found no state more than 0.05 eV lower.", "+4": "It found no state more than 0.05 eV lower.", "+2": "It found no state more than 0.05 eV lower.", "0": "It found no state more than 0.05 eV lower.", "−1": "It found no state more than 0.05 eV lower."}}, "g0w0": {"method": "Our DFT code ran G₀W₀ from r²SCAN, without spin–orbit coupling, on the host's own cell, with a k-mesh of 2×2×2, and on the defect's closed shells, with the supercell's 80 sites and one k-point. A closed shell's quasiparticle gives the level with the atoms held, and our own code corrects that for the cell's size, taking its charge as a point. VASP's energy of the relaxation that follows is added where an electron leaves, and subtracted where one arrives. A level that takes several electrons at once is the mean of its steps. These levels weren't converged in the cell's size or checked against measurements, and a d or f level can depend strongly on the functional from which G₀W₀ starts.", "host's_gap_eV": 6.19, "levels": {"(+6/+4)": {"r²SCAN's_level_as_percent_of_HSE06's_gap": 15, "G₀W₀'s_level_above_its_valence_band_eV": 0.83, "as_percent_of_its_gap": 13, "steps": [{"from_charge": 6, "to_charge": 5, "G₀W₀'s_level_with_the_atoms_held_eV": 3.51, "change_in_a_larger_supercell_eV": -0.11}, {"from_charge": 4, "to_charge": 5, "G₀W₀'s_level_with_the_atoms_held_eV": -0.77, "change_in_a_larger_supercell_eV": -0.14}]}, "(+4/+2)": {"r²SCAN's_level_as_percent_of_HSE06's_gap": 16, "no_value_in_G₀W₀": "Some of the charge went to a band."}, "(+2/0)": {"r²SCAN's_level_as_percent_of_HSE06's_gap": 30, "G₀W₀'s_level_above_its_valence_band_eV": 1.84, "as_percent_of_its_gap": 30, "steps": [{"from_charge": 2, "to_charge": 1, "G₀W₀'s_level_with_the_atoms_held_eV": 4.48, "r²SCAN's_relaxation_energy_eV": 2.18, "change_in_a_larger_supercell_eV": -0.06}, {"from_charge": 0, "to_charge": 1, "G₀W₀'s_level_with_the_atoms_held_eV": 0.69, "r²SCAN's_relaxation_energy_eV": 0.78, "change_in_a_larger_supercell_eV": -0.02}]}}}}, "HSE06": {"method": {"name": "HSE06 supercell at one k-point, with the atoms relaxed from where r²SCAN left them after a search in PBEsol, and corrected for its size, with r²SCAN's changes of energy in a larger supercell of 160 atoms", "program": "Our DFT code, after the semilocal runs in VASP 6.6.1, with our own scripts for the search, the relaxations and the size correction", "known_error": "As it's run here, against 18 measured levels of s and p elements on a site (13 in Si or Ge), this method was 0.08 eV off on average, or 9% of the gap (36% at worst), and mostly too high, where guessing mid-gap is 32% off. That passed our mark. The tests of the method as it's run here weren't blind: the calculation, and our rules for which values count, were refined after results on those cases had been seen, though nothing was fitted to them."}, "values": {"host_band_gap_eV": 5.65, "stable_charges": null, "transition_levels": [{"charges": "+6/+4", "above_valence_band_eV": 1.02, "below_conduction_band_eV": 4.64}, {"charges": "+4/+2", "above_valence_band_eV": 1.04, "below_conduction_band_eV": 4.61}, {"charges": "+2/0", "above_valence_band_eV": 1.73, "below_conduction_band_eV": 3.92}, {"charges": "0/-1", "above_valence_band_eV": null, "below_conduction_band_eV": null}]}}, "DD-RSH-CAM": {"method": {"name": "DD-RSH-CAM supercell at one k-point, with the atoms relaxed from where r²SCAN left them after a search in PBEsol, and corrected for its size, with r²SCAN's changes of energy in a larger supercell of 160 atoms", "program": "Our DFT code, after the semilocal runs in VASP 6.6.1, with our own scripts for the search, the relaxations and the size correction", "known_error": "As it's run here, against 16 measured levels of s and p elements on a site (13 in Si or Ge), this method was 0.10 eV off on average, or 10% of the gap (42% at worst), and mostly too high, where guessing mid-gap is 31% off. That passed our mark. It gave no value for 2 more. The tests of the method as it's run here weren't blind: the calculation, and our rules for which values count, were refined after results on those cases had been seen, though nothing was fitted to them."}, "values": {"host_band_gap_eV": 7.08, "stable_charges": null, "transition_levels": [{"charges": "+6/+2", "above_valence_band_eV": 2.18, "below_conduction_band_eV": 4.9}, {"charges": "+2/0", "above_valence_band_eV": 2.78, "below_conduction_band_eV": 4.3}, {"charges": "0/-1", "above_valence_band_eV": null, "below_conduction_band_eV": null}, {"charges": "-1/-2", "above_valence_band_eV": null, "below_conduction_band_eV": null}]}}}, "formation_energy_from_the_elements_in_mid_gap": {"about": "The guest comes from its element at 0 K, and any atom that it replaces returns to its own, so no compound limits their chemical potentials. The Fermi level is in the middle of HSE06's gap, and each method has its own lowest charge there. The elements have r²SCAN's structures and magnetic orders in each method, but for weak moments and moves worth under 0.05 eV, and any change that r²SCAN found in a larger supercell is added in each. Unless it's noted otherwise, the r²SCAN and rev-vdW-DF2 values are VASP's, shifted by our DFT code's difference from it on single points in r²SCAN. The HSE06 value comes from the same code and supercells as its levels, with no dispersion forces. The rev-vdW-DF2 value comes from single points in VASP on r²SCAN's structures and spins, at each charge within 0.5 eV of the lowest in r²SCAN. HSE06's and rev-vdW-DF2's formation energies haven't been checked against measurements.", "r²SCAN": {"program": "VASP, shifted towards our DFT code", "charge": 0, "energy_eV": 3.92}, "HSE06": {"program": "our DFT code", "charge": 0, "energy_eV": 3.74, "by_charge_with_fermi_level_at_valence_band_top_eV": {"+6": -3.84, "+4": -1.81, "+2": 0.28, "0": 3.74}}, "rev-vdW-DF2": {"program": "VASP, shifted towards our DFT code", "charge": 0, "energy_eV": 3.92}, "agreement": {"on_the_sign": "they agree", "spread_eV": 0.18, "spread_as_percent_of_the_mean_size": 5}}, "explaining_quantities": {"about": "These are for the first supercell, and the charges that came out stable, except those whose energy is only an estimate. Each functional relaxes from the last one's structure, and stops once it's predicted to gain under 8 meV more (16 in r²SCAN, after its first step), so distances may be a few hundredths of an Å off its own minimum, or still the last one's. One k-point can split bonds that should be equal, by as much as 6% for a soft centre in a narrow gap, and so a splitting of that size doesn't show a real distortion. A guest's move off its site may be false too. Orbitals are Kohn–Sham ones at the supercell's one k-point, which misses the band edges, and count from that functional's own valence-band top with no correction for the cell's charge, so they aren't transition levels. The nearest atoms needn't all be bonded.", "host_band_edges_on_r²SCAN's_structure_with_the_mean_potentials_aligned": {"r²SCAN": {"valence_band_top_eV": 0.0, "conduction_band_bottom_eV": 4.67}, "HSE06": {"valence_band_top_eV": -0.74, "conduction_band_bottom_eV": 4.92}}, "host_static_permittivity_in_r²SCAN_principal_values": [12.8, 12.8, 12.8], "r²SCAN": {"moments_and_shares": "within VASP's atomic spheres", "nearest_atoms_of_the_replaced_atom_Å": {"Y": [2.25, 2.27, 2.28, 2.33]}, "by_charge": {"+6": {"nearest_atoms_Å": {"O": [1.54, 1.54, 2.67]}, "guest_off_its_site_Å": 2.4, "largest_move_of_a_host_atom_Å": 1.0, "the_cell's_moment_μB": 0, "highest_filled_orbital": {"eV": -0.08, "percent_on_the_guest": 0}, "lowest_empty_orbital": {"eV": 3.42, "percent_on_the_guest": 7}}, "+4": {"nearest_atoms_Å": {"O": [1.64, 2.66, 2.67]}, "guest_off_its_site_Å": 2.19, "largest_move_of_a_host_atom_Å": 0.35, "the_cell's_moment_μB": 0, "highest_filled_orbital": {"eV": 0.22, "percent_on_the_guest": 28}, "lowest_empty_orbital": {"eV": 3.73, "percent_on_the_guest": 7}}, "+2": {"nearest_atoms_Å": {"O": [1.72], "Y": [2.55, 2.76, 2.78]}, "guest_off_its_site_Å": 1.25, "largest_move_of_a_host_atom_Å": 0.43, "the_cell's_moment_μB": 0, "highest_filled_orbital": {"eV": 0.05, "percent_on_the_guest": 23}, "lowest_empty_orbital": {"eV": 3.1, "percent_on_the_guest": 26}}, "0": {"no_atom_moved_in_this_functional": true, "nearest_atoms_Å": {"Y": [2.47, 2.53, 2.55, 2.72], "O": [2.89, 2.99]}, "guest_off_its_site_Å": 0.38, "largest_move_of_a_host_atom_Å": 0.33, "the_cell's_moment_μB": 0, "highest_filled_orbital": {"eV": 0.65, "percent_on_the_guest": 34}, "lowest_empty_orbital": {"eV": 4.96, "percent_on_the_guest": 1}}, "-1": {"is_settled": false, "nearest_atoms_Å": {"Y": [2.51, 2.56, 2.6, 2.7], "O": [2.93, 2.99]}, "guest_off_its_site_Å": 0.39, "largest_move_of_a_host_atom_Å": 0.43, "the_cell's_moment_μB": 1, "moment_on_the_guest_μB": 0.0, "highest_filled_orbital": {"eV": 3.53, "percent_on_the_guest": 1}, "lowest_empty_orbital": {"eV": 4.87, "percent_on_the_guest": 0}}}}, "HSE06": {"moments_and_shares": "Hirshfeld's and Voronoi's, in our DFT code", "nearest_atoms_of_the_replaced_atom_Å": {"Y": [2.25, 2.27, 2.28, 2.33]}, "by_charge": {"+6": {"is_settled": false, "nearest_atoms_Å": {"O": [1.54, 2.67]}, "guest_off_its_site_Å": 2.39, "largest_move_of_a_host_atom_Å": 1.02, "the_cell's_moment_μB": 0, "highest_filled_orbital": {"eV": -0.09, "percent_on_the_guest": 0}, "lowest_empty_orbital": {"eV": 4.52, "percent_on_the_guest": 9}}, "+4": {"is_settled": false, "nearest_atoms_Å": {"O": [1.62, 2.67, 2.68]}, "guest_off_its_site_Å": 2.2, "largest_move_of_a_host_atom_Å": 0.36, "the_cell's_moment_μB": 0, "highest_filled_orbital": {"eV": 0.44, "percent_on_the_guest": 38}, "lowest_empty_orbital": {"eV": 4.82, "percent_on_the_guest": 6}}, "+2": {"is_settled": false, "nearest_atoms_Å": {"O": [1.7], "Y": [2.54, 2.76, 2.79]}, "guest_off_its_site_Å": 1.26, "largest_move_of_a_host_atom_Å": 0.43, "the_cell's_moment_μB": 0, "highest_filled_orbital": {"eV": 0.17, "percent_on_the_guest": 36}, "lowest_empty_orbital": {"eV": 4.36, "percent_on_the_guest": 40}}, "0": {"is_settled": false, "nearest_atoms_Å": {"Y": [2.49, 2.53, 2.55, 2.71], "O": [2.91, 2.99]}, "guest_off_its_site_Å": 0.37, "largest_move_of_a_host_atom_Å": 0.34, "the_cell's_moment_μB": 0, "highest_filled_orbital": {"eV": 0.81, "percent_on_the_guest": 49}, "lowest_empty_orbital": {"eV": 6.0, "percent_on_the_guest": 1}}, "-1": {"is_settled": false, "nearest_atoms_Å": {"Y": [2.49, 2.56, 2.59, 2.71], "O": [2.93, 2.99]}, "guest_off_its_site_Å": 0.38, "largest_move_of_a_host_atom_Å": 0.4, "the_cell's_moment_μB": 1, "moment_on_the_guest_μB": 0.01, "highest_filled_orbital": {"eV": 4.2, "percent_on_the_guest": 2}, "lowest_empty_orbital": {"eV": 5.96, "percent_on_the_guest": 1}}}}, "DD-RSH-CAM": {"moments_and_shares": "Hirshfeld's and Voronoi's, in our DFT code", "nearest_atoms_of_the_replaced_atom_Å": {"Y": [2.26, 2.27, 2.28, 2.32]}, "by_charge": {"+6": {"is_settled": false, "nearest_atoms_Å": {"O": [1.51, 1.51, 2.68]}, "guest_off_its_site_Å": 2.39, "largest_move_of_a_host_atom_Å": 1.05, "the_cell's_moment_μB": 0, "highest_filled_orbital": {"eV": -0.09, "percent_on_the_guest": 0}, "lowest_empty_orbital": {"eV": 6.02, "percent_on_the_guest": 7}}, "+2": {"is_settled": false, "nearest_atoms_Å": {"O": [1.67], "Y": [2.55, 2.78, 2.8]}, "guest_off_its_site_Å": 1.28, "largest_move_of_a_host_atom_Å": 0.43, "the_cell's_moment_μB": 0, "highest_filled_orbital": {"eV": 0.43, "percent_on_the_guest": 44}, "lowest_empty_orbital": {"eV": 6.11, "percent_on_the_guest": 38}}, "0": {"is_settled": false, "nearest_atoms_Å": {"Y": [2.48, 2.53, 2.55, 2.72], "O": [2.92, 3.0]}, "guest_off_its_site_Å": 0.39, "largest_move_of_a_host_atom_Å": 0.34, "the_cell's_moment_μB": 0, "highest_filled_orbital": {"eV": 1.03, "percent_on_the_guest": 54}, "lowest_empty_orbital": {"eV": 7.46, "percent_on_the_guest": 1}}, "-1": {"is_settled": false, "nearest_atoms_Å": {"Y": [2.49, 2.57, 2.59, 2.71], "O": [2.94, 3.0]}, "guest_off_its_site_Å": 0.39, "largest_move_of_a_host_atom_Å": 0.41, "the_cell's_moment_μB": 1, "moment_on_the_guest_μB": 0.01, "highest_filled_orbital": {"eV": 4.75, "percent_on_the_guest": 2}, "lowest_empty_orbital": {"eV": 7.42, "percent_on_the_guest": 1}}, "-2": {"is_settled": false, "nearest_atoms_Å": {"Y": [2.51, 2.57, 2.63, 2.69], "O": [2.95, 3.0, 3.13]}, "guest_off_its_site_Å": 0.38, "largest_move_of_a_host_atom_Å": 0.46, "the_cell's_moment_μB": 0, "highest_filled_orbital": {"eV": 5.38, "percent_on_the_guest": 1}, "lowest_empty_orbital": {"eV": 7.47, "percent_on_the_guest": 1}}}}}, "structure": {"host": {"relaxed_in": "r²SCAN", "relaxed_by": "our DFT code", "cell": {"a": 10.609}, "sites": [["Y", "8a", 0, 0, 0], ["Y", "24d", 0.2826, 0, 0.25], ["O", "48e", 0.0983, 0.1408, 0.6299]], "starting_structure": "a measured one from the Crystallography Open Database"}, "defect_in_r²SCAN": {"supercell_vectors_Å": [[0.0, 0.0, -10.609], [0.0, 10.609, 0.0], [10.609, 0.0, 0.0]], "the_16_nearest_atoms_from_the_guest_by_charge_Å": {"+6": [["O", 0.61, -1.02, 0.96], ["O", -0.94, 0.82, 0.9], ["O", -0.94, -0.84, -0.89], ["O", 1.79, 1.37, 1.43], ["O", 1.78, -1.36, -1.48], ["Y", 2.87, -0.04, 0.02], ["Y", 0.44, -0.19, -2.93], ["Y", 0.43, 2.93, 0.42], ["Y", -3.0, -0.02, 0.02], ["Y", 0.4, -2.98, -0.37], ["Y", 0.45, 0.14, 3.0], ["O", -0.58, 3.73, -1.3], ["O", -1.07, 1.27, -3.64], ["O", -1.07, -1.31, 3.71], ["O", -0.62, -3.86, 1.31], ["O", -3.56, 1.35, -1.61]], "+4": [["O", -1.0, 0.78, 1.03], ["O", -1.01, -0.99, -0.84], ["O", 1.77, 1.2, 1.58], ["O", 1.75, -1.48, -1.37], ["Y", 0.39, -0.32, -2.78], ["Y", 2.8, -0.34, 0.3], ["Y", 0.37, 2.75, 0.6], ["O", 1.56, -1.86, 1.61], ["Y", 0.46, -0.28, 2.94], ["Y", -2.98, -0.18, 0.19], ["Y", 0.45, -2.97, -0.04], ["O", -0.63, 3.61, -1.11], ["O", -1.12, 1.13, -3.53], ["O", -3.58, 1.19, -1.43], ["O", -3.47, -1.58, 1.83], ["O", -1.12, 3.7, 1.8]], "+2": [["O", -1.13, 1.2, 0.48], ["Y", -0.32, 0.33, 2.51], ["Y", -0.39, -2.52, -1.06], ["Y", 2.56, 0.1, -1.09], ["O", 1.13, -1.33, -2.31], ["O", 1.31, 1.65, -2.08], ["O", -1.88, -1.07, -2.07], ["Y", -0.21, 3.0, -0.99], ["Y", -3.02, 0.54, -0.99], ["Y", -0.27, 0.27, -3.21], ["O", -1.65, 1.86, -2.34], ["Y", 2.08, -2.43, 1.79], ["O", -1.69, -1.35, 2.96], ["O", 1.23, -1.01, 3.31], ["O", 1.1, 1.95, 2.97], ["O", 3.49, -1.25, 0.53]], "0": [["Y", -0.96, 1.01, 2.04], ["Y", 2.0, 0.61, -1.42], ["Y", -0.84, -1.95, -1.41], ["Y", 1.48, -1.78, 1.43], ["O", -1.96, 2.11, 0.27], ["O", 0.58, -0.77, -2.83], ["O", 0.62, -0.37, 3.06], ["O", 3.09, -0.73, 0.21], ["O", 0.67, -3.16, -0.19], ["O", 0.7, 2.17, -2.33], ["O", -2.35, -0.46, -2.32], ["O", -2.27, -0.72, 2.65], ["O", -2.21, -2.84, 0.21], ["O", 3.01, 2.16, -0.21], ["Y", -0.83, 0.85, -3.52], ["O", 0.53, 2.56, 2.67]], "-1, not settled": [["Y", -1.04, 0.98, 2.06], ["Y", -0.89, -1.96, -1.39], ["Y", 2.02, 0.65, -1.51], ["Y", 1.42, -1.79, 1.43], ["O", -2.03, 2.09, 0.3], ["O", 0.53, -0.8, -2.84], ["O", 0.56, -0.41, 3.07], ["O", 3.05, -0.78, 0.22], ["O", 0.53, 2.14, -2.27], ["O", 0.61, -3.19, -0.18], ["O", -2.41, -0.5, -2.3], ["O", 2.92, 2.11, -0.12], ["O", -2.34, -0.76, 2.68], ["O", -2.27, -2.86, 0.23], ["Y", -0.9, 0.82, -3.5], ["O", 0.45, 2.52, 2.68]]}}}, "notes": {"on all the methods": ["Charges from +6 to −2 were calculated, in a supercell of 80 atoms whose images lie 10.6 Å apart. There, at one mean-value k-point, away from Γ, VASP relaxed 146 defect structures with PBEsol, and then, with r²SCAN, the best at each charge that the defect held. A relaxation stops, often at its first step in the second functional, once it is predicted to gain under 4 meV more in the first or 8 meV in the second (16 after its first step), and that gain is counted. One that runs out of steps may have up to 50 meV left. The size correction (after Kumagai and Oba) uses a static permittivity of 12.8. Of the structures in PBEsol, 60 began from random distortions, at charges of +6, +4, +2, +1, 0, −1 and −2, and one of these came to no usable end. Where PBEsol left other forms near the best there, the lowest few were relaxed in r²SCAN too. Last, 16 in PBEsol began from the best structure of a nearby charge. That stage found no clearly lower state that is counted. Since the first supercell's size can decide between close structures, one more of them, at a charge of +6, was relaxed in r²SCAN in a larger one too. No clearly lower state came of that.", "No charge more positive than +6 was calculated, though it may reach one, so a level may be missing, and the formation energy too high.", "An electron that might trap itself beside it wasn't sought.", "Only the nearest neighbours are listed, so longer bonds may be left out.", "Every value leaves out spin–orbit coupling, which in r²SCAN hardly changes the host's gap.", "The host was relaxed with its symmetry kept. On a coarser k-mesh that both codes took, VASP's gap with the supercell's PAW files differs from our DFT code's in HSE06 by −0.007 eV (−0.1%), and in DD-RSH-CAM by −0.018 eV (−0.3%).", "DD-RSH-CAM's share of exact exchange comes from the electronic permittivity in r²SCAN, and wasn't made self-consistent. Fitted to the screening in the random-phase approximation on r²SCAN's bands, its inverse range is 1.37 Å⁻¹.", "The search can still miss a lower structure. In 91 settled defects of a random sample, twelve further random starting structures at each charge that they held lowered the least energy at some Fermi level by over 0.1 eV in 11, in r²SCAN's first supercell. The median of those falls was 0.4 eV (17% of the gap), and the largest 1.9 eV. Counting unstable charges too, 27 of 424 states fell by over 0.1 eV. This record's values include no such further random structures.", "To scale any error here, 0.1 eV is 1.8% of this crystal's gap in HSE06. The tests and other runs of ours that the methods' notes cite mostly used earlier builds of the programs."], "on r²SCAN": ["Aligned by the mean electrostatic potential, HSE06's valence-band top lies 0.74 eV below r²SCAN's, and its conduction-band bottom 0.24 eV above r²SCAN's, whose gap is 4.67 eV with the supercell's settings. Unless it is said below, a deep level stays put while those edges move, so its depth changes by that edge's shift.", "With r²SCAN, VASP also relaxed the states that are stable or nearly so in a larger supercell, of 160 atoms whose images lie 15.0 Å apart, and corrected them likewise. That changed their energies by +0.41 eV at +6, +0.30 eV at +5, +0.17 eV at +4, +0.14 eV at +3, +0.04 eV at +2, −0.02 eV at +1, −0.03 eV at +1 with the hole trapped, −0.04 eV at 0, 0.00 eV at −1 and +0.07 eV at −2. The results include those changes, while the structures and the relaxation that follows a capture are the first cell's. Any other charge takes the change of the nearest one that was repeated without a trapped carrier. Counting from the valence-band top, the first cell alone gave (+6/+4) at 0.99 eV; (+4/+2) at 0.99 eV; (+2/0) at 1.71 eV; (0/−1) at 5.15 eV. Not all of that is settled. A still larger cell might move (+6/+4) by up to as much again, either way.", "The level (+6/+4) takes more than one electron at once (negative U), and there the charge +5 lies 0.80 eV higher. The level (+4/+2) takes more than one electron at once (negative U), and there the charge +3 lies 0.66 eV higher. The level (+2/0) takes more than one electron at once, but there the charge +1 lies 0.08 eV higher with its hole self-trapped (and its self-interaction taken out), so near that a negative U isn't shown.", "At a charge of 0, it has 4 Y at 2.47 to 2.72 Å and 2 O at 2.89 to 2.99 Å, where O had 4 Y at 2.25 to 2.33 Å and 1 O at 2.93 Å, and lies 0.4 Å off the site. At a charge of −1, with one unpaired electron and 76% of the atoms' spin on four Y, it has 4 Y at 2.51 to 2.70 Å and 2 O at 2.93 to 2.99 Å, where O had 4 Y at 2.25 to 2.33 Å and 2 O at 2.93 to 3.12 Å, and lies 0.4 Å off the site. At a charge of +2, it has 1 O at 1.72 Å, where O had 4 Y at 2.25 to 2.33 Å (of which 4 Y are now 2.55 to 3.66 Å away), and lies 1.2 Å off the site. At a charge of +4, it has 2 O at 1.64 Å, where O had 4 Y at 2.25 to 2.33 Å (of which 4 Y are now 2.83 to 4.68 Å away), and lies 2.2 Å off the site. At a charge of +6, it has 3 O at 1.54 Å, where O had 4 Y at 2.25 to 2.33 Å (of which 4 Y are now 2.87 to 4.95 Å away), and lies 2.4 Å off the site, and one O atom has moved 1.0 Å off its site.", "The following capture's numbers are only for information, and aren't settled, since one of its two states is never stable. At a charge of +1 the defect can capture an electron from the conduction-band bottom, which frees 4.06 eV. The atoms then move, by 2.8 amu^½ Å in mass-weighted distance, and give 1.26 eV to phonons, so the emission peaks at 2.81 eV. Of that relaxation, 0.33 eV is the correction for the cell's size, mostly for the ions' polarisation beyond it. The motion and its forces are only those within the cell. By the forces that set off that motion, the phonons' mean energy is 51 meV, and so the Huang–Rhys factor is 25. That makes the band 0.60 eV wide at half its height in the cold, and 0.69 eV at 300 K. The two states' parabolas cross 1.6 eV up, which is the classical barrier to capture without light. Any error in HSE06's gap passes into these energies. This capture is at the level (+1/0), 1.59 eV above the valence-band top and 4.06 eV below the conduction-band bottom. That isn't among the levels above, since the state at a charge of +1 misses being stable by 0.08 eV where it comes nearest. In that state the hole traps itself. 36% of its orbital is on one O, with 34% on one S and 6% on one Y nearby. The O's 4 bonds to Y, of 2.24 to 2.32 Å, lengthen by between 0.03 and 0.12 Å.", "At a charge of +6 the correction for the cell's size is 5.3 eV. It takes the charge as a point, and hasn't been tested here at so high a charge, so what rests on that state is less sure than usual.", "At a charge of −1, but for the move of the conduction-band bottom to HSE06's, electrons are bound hardly more deeply than in the perfect crystal, if at all, and may lie on the host. So that charge isn't counted. Whether a charge more negative than 0 is stable isn't known, since that turns on an energy that this method can't give.", "These numbers aren't settled, and are only for information. With the Fermi level at the valence-band top, the formation energy came out at 7.33 eV at a charge of −1 and 13.09 eV at −2. Counted from the valence-band top, the runs put the level (0/−1) at 5.19 eV.", "With the Fermi level at the valence-band top, the formation energy is 0.55 eV at a charge of +1. By these runs that charge is never stable.", "O₂ is taken as no richer than at 1000 K and 1 bar, and all else is at 0 K. With the Fermi level less than 0.80 eV above the valence-band top its energy is below zero, so it would form until it had pushed the Fermi level back.", "The size correction reaches 5.3 eV in the first supercell, so the energy at a charge of +6, +5, +4 and +3 is less sure. HSE06 often makes so wide a gap too narrow, by a few tenths of an eV or, in the widest, by over 2 eV, so levels may lie further from one edge or both than is given, and one just inside the true gap may be missed. The edges' error also passes into the formation energies of charged states, and of those with a shallow or localised carrier.", "The chemical potentials rest on energies at 0 K in r²SCAN, by our DFT code, of the elements, the host and any competing phases, each relaxed within its symmetry and searched for lower magnetic states in small cells. Those phases were picked from lists of known and predicted crystals by earlier calculations and learned potentials' estimates, so one may have been missed. Unmeasured cells that seem to be only the host with a little of the guest weren't counted.", "The formation energy depends only on the difference between the two chemical potentials, and other pairs may give the same.", "The potentials depend on a compound of which our lists have no measured structure. If it isn't really so stable, the defect would usually cost less.", "Between the charges 0 and −1 this S's Bader charge changes by only 0.02 e, so the carriers that make that difference probably lie mostly on the host's atoms.", "At a charge of +4 and +6 it has moved so far that it is really an interstitial beside a vacancy."], "on HSE06": ["Our DFT code then relaxed the perfect cell and ten of the defect's structures in HSE06, on the same lattice. The perfect cell's atoms hardly moved. The valence-band top and the gap of 5.65 eV are HSE06's by our DFT code for the crystal's own cell, whose atoms were relaxed likewise, but on a k-mesh and with its symmetry kept. That hardly changed the gap.", "The study in r²SCAN has these doubts. At a charge of −1, but for the move of the conduction-band bottom to HSE06's, electrons are bound hardly more deeply than in the perfect crystal, if at all, and may lie on the host. So that charge isn't counted. Whether a charge more negative than 0 is stable isn't known, since that turns on an energy that this method can't give. The hybrid started only from its structures, so a level beside a charge of −1 isn't settled here either.", "At each structure's end our DFT code searched for a lower electronic state, with the net spin free. The atoms were held in that search, so it can miss a state that is lower only once they have moved. For the states that count it found none more than 0.03 eV lower.", "With r²SCAN, VASP also relaxed the states that are stable or nearly so in a larger supercell, of 160 atoms whose images lie 15.0 Å apart, and corrected them likewise. That changed their energies by +0.41 eV at +6, +0.30 eV at +5, +0.17 eV at +4, +0.14 eV at +3, +0.04 eV at +2, −0.03 eV at +1, −0.04 eV at 0, 0.00 eV at −1 and +0.07 eV at −2. HSE06 wasn't run in that cell, and its energies at those charges are given the same changes. A still larger cell might move a level by up to as much again, either way. Any other charge takes the change of the nearest one that was repeated without a trapped carrier. Where its own hole is spread and not trapped, that state takes the change of the one without it.", "As the Fermi level rises through the gap, the defect's charge seems to go from +6 to +4, then +2, then 0, then −1. (+6/+4) lies 1.02 eV above the valence-band top and 4.64 eV below the conduction-band bottom. It takes more than one electron at once (negative U), and there the charge +5 lies 1.03 eV higher. (+4/+2) lies 1.04 eV above the valence-band top and 4.61 eV below the conduction-band bottom. It takes more than one electron at once (negative U), and there the charge +3 lies 0.84 eV higher. (+2/0) lies 1.73 eV above the valence-band top and 3.92 eV below the conduction-band bottom. It takes more than one electron at once (negative U), and there the charge +1 lies 0.34 eV higher. (0/−1) isn't settled, and came out 5.23 eV above the valence-band top and 0.42 eV below the conduction-band bottom.", "Counting from the valence-band top, the study from r²SCAN's energies, in the same gap, has (+6/+4) at 0.87 eV; (+4/+2) at 0.93 eV; (+2/0) at 1.67 eV; (0/−1) at 5.19 eV. Not all of that study's levels are settled.", "At a charge of 0, it has 4 Y at 2.49 to 2.71 Å and 2 O at 2.91 to 2.99 Å, where O had 4 Y at 2.25 to 2.33 Å and 1 O at 2.93 Å, and lies 0.4 Å off the site. At a charge of −1, with one unpaired electron and 72% of the atoms' spin on four Y, it has 4 Y at 2.49 to 2.71 Å and 2 O at 2.93 to 2.99 Å, where O had 4 Y at 2.25 to 2.33 Å and 2 O at 2.93 to 3.12 Å, and lies 0.4 Å off the site. At a charge of +2, it has 1 O at 1.70 Å, where O had 4 Y at 2.25 to 2.33 Å (of which 4 Y are now 2.54 to 3.69 Å away), and lies 1.3 Å off the site. At a charge of +4, it has 2 O at 1.62 Å, where O had 4 Y at 2.25 to 2.33 Å (of which 4 Y are now 2.83 to 4.71 Å away), and lies 2.2 Å off the site.", "The defect's own relaxation in HSE06 gained 0.03 eV at +6, 0.06 eV at +5, 0.04 eV at +4, 0.14 eV at +3, 0.02 eV at +2, 0.02 eV at +1, 0.00 eV at 0, 0.02 eV at −1 and 0.01 eV at −2.", "The following capture's numbers are only for information, and aren't settled, since one of its two states isn't counted as stable. At a charge of +2 the defect can capture an electron from the conduction-band bottom, which frees 3.58 eV. The atoms then move, by 4.1 amu^½ Å in mass-weighted distance, and give 2.17 eV to phonons, so the emission peaks at 1.41 eV. Of that relaxation, 0.35 eV is the correction for the cell's size, mostly for the ions' polarisation beyond it. The motion and its forces are only those within the cell. By the forces that set off that motion, the phonons' mean energy is 55 meV, and so the Huang–Rhys factor is 39. That makes the band 0.82 eV wide at half its height in the cold, and 0.92 eV at 300 K. The two states' parabolas cross 0.23 eV up, which is the classical barrier to capture without light. Any error in HSE06's gap passes into these energies. This capture is at the level (+2/+1), 2.07 eV above the valence-band top and 3.58 eV below the conduction-band bottom. That isn't among the levels above, since the state at a charge of +1 misses being stable by 0.34 eV where it comes nearest. In that state, with one unpaired electron and 80% of the atoms' spin on one S and one O, it has 1 O at 2.40 Å and 3 Y at 2.50 to 2.65 Å, where O had 4 Y at 2.25 to 2.33 Å (of which 1 Y is now 3.10 Å away), and lies 0.7 Å off the site.", "At a charge of +6 the correction for the cell's size is 4.4 eV. It takes the charge as a point, and hasn't been tested here at so high a charge, so what rests on that state is less sure than usual.", "HSE06 often makes so wide a gap too narrow, by a few tenths of an eV or, in the widest, by over 2 eV, so levels may lie further from one edge or both than is given, and one just inside the true gap may be missed.", "At a charge of +4 and +6 it has moved so far that it is really an interstitial beside a vacancy."], "on DD-RSH-CAM": ["Our DFT code then relaxed the perfect cell and ten of the defect's structures in DD-RSH-CAM, on the same lattice. The perfect cell's atoms moved by up to 0.01 Å, which gained 0.03 eV, and the defect's structures were given the same moves beforehand. The valence-band top and the gap of 7.08 eV are DD-RSH-CAM's by our DFT code for the crystal's own cell, whose atoms were relaxed likewise, but on a k-mesh and with its symmetry kept. That hardly changed the gap. DD-RSH-CAM's share of exact exchange falls from 100% at short range to 27% at long range, which is the inverse of the crystal's electronic permittivity, and is half way between at 0.3 Å.", "The study in r²SCAN has these doubts. At a charge of −1, but for the move of the conduction-band bottom to HSE06's, electrons are bound hardly more deeply than in the perfect crystal, if at all, and may lie on the host. So that charge isn't counted. Whether a charge more negative than 0 is stable isn't known, since that turns on an energy that this method can't give. The hybrid started only from its structures, so a level beside a charge of −1 isn't settled here either.", "At each structure's end our DFT code searched for a lower electronic state, with the net spin free. The atoms were held in that search, so it can miss a state that is lower only once they have moved. For the states that count it found none more than 0.03 eV lower.", "With r²SCAN, VASP also relaxed the states that are stable or nearly so in a larger supercell, of 160 atoms whose images lie 15.0 Å apart, and corrected them likewise. That changed their energies by +0.41 eV at +6, +0.30 eV at +5, +0.17 eV at +4, +0.14 eV at +3, +0.04 eV at +2, −0.03 eV at +1, −0.04 eV at 0, 0.00 eV at −1 and +0.07 eV at −2. DD-RSH-CAM wasn't run in that cell, and its energies at those charges are given the same changes. A still larger cell might move a level by up to as much again, either way. Any other charge takes the change of the nearest one that was repeated without a trapped carrier. Where its own hole is spread and not trapped, that state takes the change of the one without it.", "As the Fermi level rises through the gap, the defect's charge seems to go from +6 to +2, then 0, then −1, then −2. (+6/+2) lies 2.18 eV above the valence-band top and 4.90 eV below the conduction-band bottom. It takes more than one electron at once (negative U), and there the charge +5 lies 1.27 eV higher, +4 lies 0.09 eV higher and +3 lies 0.94 eV higher. (+2/0) lies 2.78 eV above the valence-band top and 4.30 eV below the conduction-band bottom. It takes more than one electron at once (negative U), and there the charge +1 lies 0.37 eV higher. (0/−1) isn't settled, and came out 6.28 eV above the valence-band top and 0.80 eV below the conduction-band bottom. (−1/−2) isn't settled, and came out 6.86 eV above the valence-band top and 0.22 eV below the conduction-band bottom.", "Counting from the valence-band top, the study from r²SCAN's energies, in HSE06's gap of 5.7 eV, has (+6/+4) at 0.87 eV; (+4/+2) at 0.93 eV; (+2/0) at 1.67 eV; (0/−1) at 5.19 eV. That puts (+6/+4) 4.79 eV, (+4/+2) 4.72 eV, (+2/0) 3.98 eV and (0/−1) 0.46 eV below HSE06's conduction-band bottom. Not all of that study's levels are settled.", "At a charge of 0, it has 4 Y at 2.48 to 2.72 Å and 2 O at 2.92 to 3.00 Å, where O had 4 Y at 2.26 to 2.32 Å and 1 O at 2.92 Å, and lies 0.4 Å off the site. At a charge of −1, with one unpaired electron and 72% of the atoms' spin on four Y, it has 4 Y at 2.49 to 2.71 Å and 2 O at 2.94 to 3.00 Å, where O had 4 Y at 2.26 to 2.32 Å and 2 O at 2.92 to 3.14 Å, and lies 0.4 Å off the site. At a charge of +2, it has 1 O at 1.67 Å, where O had 4 Y at 2.26 to 2.32 Å (of which 4 Y are now 2.55 to 3.71 Å away), and lies 1.3 Å off the site. At a charge of −2, it has 4 Y at 2.51 to 2.69 Å and 2 O at 2.95 to 3.00 Å, where O had 4 Y at 2.26 to 2.32 Å and 2 O at 2.92 to 3.14 Å, and lies 0.4 Å off the site. At a charge of +6, it has 3 O at 1.51 Å, where O had 4 Y at 2.26 to 2.32 Å (of which 4 Y are now 2.88 to 4.95 Å away), and lies 2.4 Å off the site, and one O atom has moved 1.0 Å off its site.", "At a charge of +4 it can rearrange, but the best such structure that was found misses being stable by 0.09 eV where it comes nearest: it has 2 O at 1.58 Å, where O had 4 Y at 2.26 to 2.32 Å (of which 4 Y are now 2.84 to 4.73 Å away), and lies 2.2 Å off the site.", "The defect's own relaxation in DD-RSH-CAM gained 0.16 eV at +6, 0.20 eV at +5, 0.17 eV at +4, 0.36 eV at +3, 0.07 eV at +2, 0.05 eV at +1, 0.01 eV at 0, 0.03 eV at −1 and 0.03 eV at −2.", "The following capture's numbers are only for information, and aren't settled, since one of its two states isn't counted as stable. At a charge of +2 the defect can capture an electron from the conduction-band bottom, which frees 3.93 eV. Of that relaxation, 0.34 eV is the correction for the cell's size, mostly for the ions' polarisation beyond it. The motion and its forces are only those within the cell. By the forces that set off that motion, the phonons' mean energy is 54 meV, and so the Huang–Rhys factor is 43. That makes the band 0.83 eV wide at half its height in the cold, and 0.94 eV at 300 K. The two states' parabolas cross 0.28 eV up, which is the classical barrier to capture without light. Any error in DD-RSH-CAM's gap passes into these energies. This capture is at the level (+2/+1), 3.15 eV above the valence-band top and 3.93 eV below the conduction-band bottom. That isn't among the levels above, since the state at a charge of +1 misses being stable by 0.37 eV where it comes nearest. In that state, with one unpaired electron and 84% of the atoms' spin on one O and one S, it has 1 O at 2.36 Å and 3 Y at 2.50 to 2.65 Å, where O had 4 Y at 2.26 to 2.32 Å (of which 1 Y is now 3.14 Å away), and lies 0.8 Å off the site.", "That near the conduction-band bottom, and at so high a charge, (−1/−2) may not lie in the gap at all, given the error of the correction for the cell's size. At a charge of +6 the correction for the cell's size is 4.5 eV. It takes the charge as a point, and hasn't been tested here at so high a charge, so what rests on that state is less sure than usual.", "In our tests on oxides of Zn, Cd or main-group metals, DD-RSH-CAM's gap was usually wider than the measured one, in nine of them by 0.7 eV on average. So this gap may be too wide, and levels may lie nearer one edge or both than is given.", "At a charge of +6 it has moved so far that it is really an interstitial beside a vacancy."]}, "run_times": ["HSE06 single point, with a search for lower states, in our DFT code, 2 runs (80 atoms): 388 to 1,035 s each on 8 vCPUs (AMD EPYC, Intel Xeon).", "HSE06 relaxation, with a search for lower states, in our DFT code, 11 runs (80 atoms): 232 to 3,782 s each on 8 vCPUs (AMD EPYC, Intel Xeon).", "HSE06 band edges of the host in our DFT code (40 atoms): 54 s on 16 vCPUs (AMD EPYC).", "HSE06 relaxation of the host's own cell in our DFT code (40 atoms): 318 s on 8 vCPUs (Intel Xeon).", "HSE06 band edges of the host in our DFT code (40 atoms): 151 s on 8 vCPUs (Intel Xeon).", "DD-RSH-CAM single point, with a search for lower states, in our DFT code, 2 runs (80 atoms): 528 to 2,103 s each on 8 vCPUs (AMD EPYC, Intel Xeon).", "DD-RSH-CAM relaxation, with a search for lower states, in our DFT code, 11 runs (80 atoms): 414 to 5,204 s each on 8 vCPUs (AMD EPYC, Intel Xeon).", "DD-RSH-CAM band edges of the host in our DFT code (40 atoms): 93 s on 16 vCPUs (AMD EPYC).", "DD-RSH-CAM relaxation of the host's own cell in our DFT code (40 atoms): 278 s on 8 vCPUs (AMD EPYC).", "DD-RSH-CAM band edges of the host in our DFT code (40 atoms): 675 s on 8 vCPUs (Intel Xeon).", "HSE06 single point of a reference in our DFT code, 2 runs (2 to 32 atoms): 10 to 114 s each on 8 vCPUs (AMD EPYC).", "r²SCAN single point, with a search for lower states, in our DFT code, 6 runs (80 atoms): 51 to 257 s each on 8 vCPUs (AMD EPYC, Intel Xeon).", "r²SCAN single point of a reference in our DFT code, 2 runs (2 to 32 atoms): 9 to 12 s each on 8 vCPUs (AMD EPYC).", "G₀W₀ of the host in our DFT code (40 atoms): 73 s on 16 vCPUs (Intel Xeon).", "G₀W₀ of a doped supercell in our DFT code, 4 runs (80 atoms): 88 to 143 s each on 16 vCPUs (Intel Xeon)."]}